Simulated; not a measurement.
{"formula": "SbPO4", "space_group": "P2_1/m", "property": "quasiparticle band gap", "method": {"name": "G₀W₀ from r²SCAN, without phonons or spin–orbit coupling, but for the values that name the coupling", "program": "dft", "known_error": "In our tests on 25 oxides such as SnO₂, CaO and LaAlO₃, G₀W₀ from r²SCAN missed 12 measured band gaps by 0.4 eV on average, either way, and lay 0.3 above 13 edges of absorption."}, "notes": ["For the gap with spin–orbit coupling, each band edge is moved as the coupling moves it in r²SCAN.", "Excitons absorb light below this gap: by some tens of meV in a covalent semiconductor, by up to several tenths of an eV in an oxide, and by 1 to 4 eV where molecular ions or separate groups, such as NO₂⁻ or VO₄³⁻, hold them.", "The DFT code gives the quasiparticle levels, and our own scripts extrapolate them in plane waves and k-points and interpolate them onto a denser mesh of k-points.", "Coordinates of k are in the reciprocal axes of the conventional cell."], "structure": {"cell": {"a": 4.728, "b": 6.761, "c": 5.069, "beta": 94.91}, "sites": [["Sb", "2e", 0.2044, 0.25, 0.1733], ["P", "2e", 0.7227, 0.25, 0.6083], ["O", "2e", 0.3948, 0.25, 0.5523], ["O", "2e", 0.8277, 0.25, 0.3251], ["O", "4f", 0.1758, 0.5698, 0.2301]], "relaxed_in": "r²SCAN+rVV10", "starting_structure": "a calculated one from the Materials Project"}, "values": {"band_gap_eV": 6.62, "gap_type": "indirect", "valence_top_at": "zone-boundary point k = (0, 0.5, 0.5)", "conduction_bottom_at": "zone-boundary point k = (0.5, 0, 0)", "least_direct_gap_eV": 7.02, "least_direct_gap_at": "near k = (0, 0.25, 0.5)", "numerical_error_eV": 0.07, "quasiparticle_weight_at_valence_top": 0.81, "quasiparticle_weight_at_conduction_bottom": 0.84, "gap_between_the_same_states_in_r²SCAN_eV": 4.66, "gap_between_the_same_states_with_bare_exchange_eV": 12.5, "band_gap_with_spin_orbit_eV": 6.59, "least_direct_gap_with_spin_orbit_eV": 6.96}, "ground_state": {"method": "r²SCAN+rVV10", "program": "dft", "energy_above_hull_meV_per_atom": 0, "band_gap_eV": 4.6, "band_gap_with_spin_orbit_eV": 4.57, "magnetic_order": "none"}, "notes_on_the_results": {"notes": ["G₀W₀ starts from r²SCAN without rVV10, whose gap on this structure is 4.65 eV.", "On 48 k-points, with the screening and the empty bands cut off at 100 eV, G₀W₀'s gap is an unconverged 6.21 eV. Extrapolating the mesh, from 20 and 48 points, changes that by +0.01 eV. Extrapolating the basis, by runs with harder PAW files and cutoffs of up to 260 eV on a coarser mesh, and by a remainder that is fitted to higher cutoffs in small cells, changes it by +0.40 eV. The numerical error is about ±0.07 eV, mostly from the basis."]}, "run_times": {"this_property": ["G₀W₀@r²SCAN quasiparticle energies with their ground state, 4 runs (12 atoms): from 9 s (4 k-points, 411 bands, 100 eV screening cutoff) to 34 s (4 k-points, 827 bands, 165 eV screening cutoff) on 4 vCPUs (Intel Xeon), summing to 92 s.", "G₀W₀@r²SCAN quasiparticle energies with their ground state, 2 runs (12 atoms): 10 s (48 k-points, 411 bands, 100 eV screening cutoff) and 24 s (4 k-points, 1,587 bands, 260 eV screening cutoff) on 16 vCPUs.", "r²SCAN+rVV10 single point with band energies, 2 runs (12 atoms, 60 k-points): 8 s (bands at 19 k-points) and 12 s (bands at 4 k-points) on 4 vCPUs (Intel Xeon).", "r²SCAN single point, 2 runs (12 atoms): 7 s (60 k-points) and 16 s (240 k-points) on 4 vCPUs (AMD EPYC).", "r²SCAN single point with band energies (12 atoms, 60 k-points, bands at 128 k-points): 8 s on 16 vCPUs (AMD EPYC).", "r²SCAN single point with band energies (12 atoms, 60 k-points, bands at 29 k-points): 10 s on 4 vCPUs (AMD EPYC).", "r²SCAN+SOC single point with band energies (12 atoms, 60 k-points, with a search for the band edges over many further k-points): 16 s on 16 vCPUs (Intel Xeon).", "r²SCAN single point with band energies (12 atoms, 60 k-points, bands at 3 k-points): 8 s on 4 vCPUs (Intel Xeon).", "Together these used 26 vCPU-minutes."]}}